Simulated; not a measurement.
{"fragment": "H", "formula": "H", "covered_by": "Cl*, 4 in the cell, or 3.5 a nm²", "face": "NiSi(111)", "about": "Part of a network of reactions for the thermal atomic layer deposition of NiSi on itself. The slab was cut from the crystal at rev-vdW-DF2's lattice (a = 5.156, b = 3.364, c = 5.600 Å), and is 8.2 Å thick, with its lowest 57% of atoms held and Ni and Si outermost. In rev-vdW-DF2 it had the lowest surface energy, by only 1 to 3%, of 39 endings of 9 low-index faces that aren't polar, each in its smallest cell, at chemical potentials midway between those of the film's equilibria with its two neighbouring solids. In rev-vdW-DF2's tests of this slab with Cl, CO and an adatom, a finer k-mesh than the energies' moved an energy of adsorption by up to 0.01 eV (0.8%), a wider cell (where the site was the same) by 0.009 eV (0.7%), and more held layers by 0.03 eV (2.3%), where the percentages are of those energies' mean size.", "method": "Plane-wave PAW DFT in our DFT code. rev-vdW-DF2 made the structures and vibrations, from starts that learned potentials proposed, and r²SCAN+rVV10, optB88-vdW and RPBE are single points on those structures. optB88-vdW is close kin to rev-vdW-DF2, so their agreement shows little. RPBE has no dispersion, so it binds large fragments too weakly, to the slab and to each other. A star marks what is adsorbed. Energies are electronic, with no zero-point energy unless they say so. PET-MAD ran with D3 dispersion. The slab is Ni42Si48, with its lowest 51 atoms held, in a cell of 1.16 nm² by 22.5 Å, with a dipole correction. Its k-mesh is 2×2 shifted for structures and 3×3 shifted for energies, which are extrapolated from a Gaussian smearing of 0.2 eV. Each energy had a search for lower electronic states. rev-vdW-DF2's also tested for a magnet, and the other methods have spin only where it found one. In a bond or a structure the slab's atoms are marked (s) and the layer's (l), and z is from the slab's highest atom under the layer alone. Atoms count as bonded within 1.22 times the sum of their covalent radii plus 0.1 Å, and hollows of different stacking aren't told apart. Wavenumbers are with the slab held still, so by the reduced mass the stretch of a bond to one of its atoms is too low, by up to about half where that atom is much the lighter. The layer is held still too, so the stretch of a heavy atom's bond to one of its light atoms can be several times too low. The layer's copies are spectators, and whatever the equation names is added to them. Every structure has that same count, which stay whole on the slab but are arranged anew, and its energy is taken against the layer alone, as its own search arranged it, which needn't be the lowest way. What is added can squeeze the spectators into the rest of a small cell, which can cost more than on a wide face at this coverage. Only a metal atom that is added, bare or in a complex, may bond to spectators, and not if one of its ligands is their like. Any other bond to one counts as another species, and so as another step. Whether such a layer would form, or last at a process's temperature, isn't tested here.", "the_layer_alone_in_rev-vdW-DF2": {"copies_by_their_bonds": {"Cl to 1 Si": 4}}, "known_errors": ["Against 9 binding energies of H, O and small molecules on Ru, Rh and Ir, derived from measurements, the mean absolute error was 0.33 eV (29% of the mean size) in rev-vdW-DF2, 0.49 (43%) in r²SCAN+rVV10, 0.33 (29%) in optB88-vdW and 0.29 (25%) in RPBE. In rev-vdW-DF2, all of them were too strong. RPBE's error is mostly that of NH₃ and two alkanes, which it binds too weakly or not at all. In rev-vdW-DF2, 7 differences between them of over 0.2 eV (0.61 on average) were 25% off, and 100% had the right sign. So rev-vdW-DF2 missed our pass mark (0.2 eV and 25%, with differences under 50% off and 85% right in sign). Trends between faces are barely tested. No measured case had a halogen, a precursor or a large ligand, or was on Mo or a compound.", "That check is of clean faces. Among spectators only two values were checked, water's binding among O on Ru and CO's barrier to burning among O on Rh (with 0.44 of a layer, against the measured 0.5), and the mean absolute error was 0.18 eV (20% of the mean size) in rev-vdW-DF2, 0.33 (37%) in r²SCAN+rVV10, 0.18 (21%) in optB88-vdW and 0.27 (30%) in RPBE. These are too few for a pass.", "A lower arrangement may exist. A fragment that is no step's reactant has seldom had such a start.", "Of 161 random states and tops on covered faces, a search twice as long from another seed found one lower by over 0.1 eV for 29 (18%), by 1.12 eV at most, and only a higher one for 25. It found one for 1 of the 2 that had none.", "In 14 random cases with no spin in the narrower cells, VASP's r²SCAN+rVV10 gave the saddles' heights over their two ends within 0.008 eV of this program's on average (1.0% of their mean size), and 0.04 eV at worst."], "search": "The learned potential PET-MAD relaxed 62 starts, and then 32 changes to the lowest. Some were set aside, as a spectator rose out of contact with the slab (4 starts). Another learned potential relaxed the lowest again. DFT relaxed 5 of the proposed structures.", "reaction": "0.5 H2(g) → H*", "its_energy_eV": {"covered": {"rev-vdW-DF2": -0.09, "r²SCAN+rVV10": -0.22, "optB88-vdW": -0.08, "RPBE": 0.04, "range": "0.26 eV, 242% of their mean size (0.14 eV without RPBE)", "signs": "differ, but only by RPBE's"}, "clean": {"rev-vdW-DF2": -0.61, "r²SCAN+rVV10": -0.74, "optB88-vdW": -0.61, "RPBE": -0.53}}, "rise_from_the_clean_face_eV": {"rev-vdW-DF2": 0.52, "r²SCAN+rVV10": 0.52, "optB88-vdW": 0.54, "RPBE": 0.57, "range": "0.05 eV, 9% of their mean size (0.02 eV without RPBE)", "signs": "agree"}, "in_rev-vdW-DF2": {"bonded": "H to 1 Si", "bonded_on_the_clean_face": "H to 1 Si", "bonds_to_the_slab_Å": {"H1–Si(s)": [1.5]}, "bader_charge_e": -0.61, "work_function_eV": {"the_layer_alone": 5.4, "with_it": 5.34}, "wavenumbers_cm-1": "493 609 2035", "to_the_nearest_spectators_Å": ["H1–Cl(l) 3.38", "H1–Cl(l) 3.40", "H1–Cl(l) 3.71"], "structure_Å": "H1 0.00 0.00 1.19; Si(s) 0.46 -0.15 -0.23; Cl(l) 1.50 2.91 2.03; Cl(l) -0.26 -3.29 2.01; Cl(l) 3.68 -0.27 1.62"}, "run_times": ["a search for a fragment's layers with the learned potential PET-MAD (106 atoms): 2,197 s on 16 vCPUs (AMD EPYC).", "anneals by molecular dynamics, and relaxations with a learned potential, and not DFT (94 atoms): 143 s on one shared H100.", "relaxations with a learned potential, and not DFT, 2 runs (94 to 95 atoms): 1 s each on one shared H100.", "rev-vdW-DF2 relaxation of a slab in our DFT code, 10 runs (94 to 95 atoms): 55 to 271 s each on 16 vCPUs (AMD EPYC, Intel Xeon).", "rev-vdW-DF2 single point on a slab in our DFT code, with a search for lower electronic states, 5 runs (94 to 95 atoms): 56 to 708 s each on 16 vCPUs (AMD EPYC, Intel Xeon).", "a search for a fragment's poses with the learned potential PET-MAD (91 atoms): 100 s on 16 vCPUs (AMD EPYC).", "a search for a fragment's poses among spectators with the learned potential PET-MAD (95 atoms): 362 s on 16 vCPUs (Intel Xeon).", "r²SCAN+rVV10 single point on a slab in our DFT code, with a search for lower electronic states, 2 runs (94 to 95 atoms): 226 to 391 s each on 16 vCPUs (AMD EPYC, Intel Xeon).", "optB88-vdW single point on a slab in our DFT code, with a search for lower electronic states, 2 runs (94 to 95 atoms): 49 to 50 s each on 16 vCPUs (AMD EPYC).", "RPBE single point on a slab in our DFT code, with a search for lower electronic states, 2 runs (94 to 95 atoms): 36 to 113 s each on 16 vCPUs (AMD EPYC, Intel Xeon).", "rev-vdW-DF2 force constants of an adsorbate by finite differences in our DFT code (95 atoms): 145 s on 16 vCPUs (Intel Xeon)."]}